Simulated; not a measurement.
{"formula": "DyMn2Ge2", "space_group": "I4/mmm", "property": "electric field gradients and quadrupole couplings", "method": {"name": "r²SCAN", "program": "our DFT code", "known_error": "In our tests on 74 crystals, none a known magnet or with a U, 83 quadrupole couplings lay typically 10% from the measured ones, but small ones can be far off, and in four salts with nearly degenerate d orbitals Fe's Mössbauer splittings were mostly 1.6 to 3 times too large."}, "notes": ["The gradients are for atoms at rest. Vzz is the tensor's principal value of largest size. A coupling is the size of eQVzz/h, for the isotope's tabulated quadrupole moment Q (Stone, IAEA, INDC(NDS)-0833, 2021).", "In our tests on five metals of lanthanides with 4f in the core, each relaxed in both codes, our DFT code's and VASP's gradients at atoms other than the lanthanide and Pt differed by up to a quarter, and small ones and their asymmetries by more.", "Any hyperfine field from the 4f moments of Dy is left out.", "The remaining notes are on the crystal's structure and ground state.", "Dy is calculated as trivalent, with its 4f electrons held in the core, so their moment and levels are left out. Its PAW file is pslibrary's, regenerated with an added f projector that was set by agreement with VASP.", "r²SCAN can give a metal moments that are too large, or that the real one lacks, and can choose the wrong order.", "r²SCAN's large moments on Mn made several metals' volumes over 5% too large in our tests."], "caution": "Some of these results are doubtful; see the notes after them.", "structure": {"cell": {"a": 4.068, "c": 10.863}, "sites": [["Dy", "2a", 0, 0, 0], ["Mn", "4d", 0, 0.5, 0.25], ["Ge", "4e", 0, 0, 0.3846]], "relaxed_in": "r²SCAN", "starting_structure": "a calculated one from the Materials Project"}, "values": {"sites": {"Dy": {"Vzz_1e21_V_per_m2": null}, "Mn": {"Vzz_1e21_V_per_m2": -0.16, "asymmetry": 0.57, "Vzz_axis": "at right angles to c", "isotope": "55Mn", "quadrupole_coupling_size_MHz": 1.31, "highest_NQR_line_MHz": 0.372}, "Ge": {"Vzz_1e21_V_per_m2": 9.08, "asymmetry": 0.0, "isotope": "73Ge", "quadrupole_coupling_size_MHz": 43.1, "highest_NQR_line_MHz": 7.18}}}, "ground_state": {"method": "r²SCAN", "program": "our DFT code", "energy_above_hull_meV_per_atom": 0, "magnetic_order_without_4f_moments": "antiferromagnetic"}, "notes_on_the_results": {"notes": ["In 10²¹ V/m², Vzz comes out as −3.0 (asymmetry 0.00) at Dy. That isn't given as a value, since the 4f electrons are frozen as a round shell, which leaves out their own gradient.", "By Löwdin's projections, Mn's d orbitals hold 5.64 electrons, and dxy + dx²−y² − (dxz + dyz)/2 − dz² is +0.03, with z along the axis of Vzz. These counts move charge from anions to cations, so they compare only between sites with like neighbours, and to about 0.03 electron. A positive imbalance makes Vzz more positive, but uneven p orbitals, which aren't counted, often outweigh it.", "At Ge, a coarser mesh of k-points may change the gradient by up to a quarter, or by 0.04 × 10²¹ V/m² where it is small.", "The gradients are those of the magnetic state, whose order, uneven filling of the orbitals or slight distortion can give a site a gradient or an asymmetry that the structure's symmetry forbids. Where it makes a site's atoms differ, the largest is given. Vzz runs from −3.00 to −2.18 at Dy and from +8.52 to +9.08 at Ge. An NQR line leaves out the hyperfine field of that order, which would split it.", "The remaining notes are on the crystal's structure and ground state.", "In its magnetic order, a distortion shifts atoms by up to 0.03 Å, which is averaged out in the structure that is given."]}, "run_times": {"this_property": ["Our DFT code, r²SCAN single point with electric field gradients, 2 runs (20 atoms, spin-polarised): 31 s (288 k-points) and 38 s (484 k-points) on 16 vCPUs (AMD EPYC).", "Our DFT code, r²SCAN single point (20 atoms, 400 k-points, spin-polarised): 61 s on 16 vCPUs (AMD EPYC).", "Together these used 35 vCPU-minutes."]}}